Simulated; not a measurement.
{"molecule": "ReO2Me", "what": "The cross section and rate for the ionisation of methyldioxorhenium by electrons, with its polarisability, in the gas", "formula": "CH3O2Re", "ligands": {"Me": "methyl"}, "about": "Each species is calculated as one molecule in vacuum, in its lowest form found. Molecules are chosen to fill series, and some have never been made.", "series": ["The ions of MO2Me, in the gas", "The ions of ReO2X, in the gas", "The ions of ReOₙMe, in the gas"], "method": {"structure": "The lowest form found of the neutral, a singlet, from starts that the learned potential OrbMol-v2 proposed. It was relaxed in ωB97X-D3(BJ), in PySCF.", "cross_section": "The binary-encounter-Bethe (BEB) model of Kim and Rudd (Phys. Rev. A 50, 3954), a formula with no fitted constant, on the binding and kinetic energies of Hartree–Fock orbitals from PySCF 2.15.1. Those are in def2-TZVP. The level with the largest share (98%) of the orbital that ωB97X-D3(BJ)'s ion lacks is moved to ωB97M-V's vertical ionisation energy, as is any that lies above that, and the others keep Hartree–Fock's energies, which are often too deep. The rates depend strongly on those levels, so they're rougher than the peak. It's the total over all the ions that a collision gives, but leaves out excitation followed by autoionisation. Orbitals of like energies are listed together. Atoms beyond Ne have that basis uncontracted, and SBKJC core potentials, after Huo and Kim (Chem. Phys. Lett. 319, 576). Ionisation from those cores is left out.", "on_G₀W₀'s_levels": "The same sum, on ωB97X-D3(BJ)'s orbitals in that basis, with their binding energies from PySCF's G₀W₀ (density-fitted, by analytic continuation), and with no level moved. Each estimates a band of the photoelectron spectrum, without spin–orbit coupling, though beyond about 20 eV a real band often breaks up into satellites. Levels that DFT puts deeper than 40 eV only keep DFT's energies, and are marked so. A level's make-up is Löwdin's, in the free atoms' orbitals.", "dipole_and_polarisability": "ωB97M-V without its VV10 term, in PySCF, with all electrons in x2c-TZVPPall and diffuse functions. The polarisability is the electronic part alone, from the dipole in small static fields."}, "checks_against_measurements": ["On 1 measured peak cross section of a transition metal's compound, BEB on Hartree–Fock's levels is off by 0.30 Å² (2.0%), but that is too few to judge. BEB on G₀W₀'s levels is off by 9.7%.", "The rates, and the cross sections away from the peak, aren't checked.", "On 23 measured first photoelectron bands of transition metals' compounds (mostly closed shells), G₀W₀ is off by a mean of 0.25 eV (2.6%) and at most 0.7 eV, which passes the limit of 5% that was set beforehand. Their deeper levels aren't checked.", "On 16 measured polarisabilities (of hydrides, halides, three metallocenes and OsO4), ωB97M-V is off by a mean of 0.31 Å³ (3.6%), which passes the limit of 6% that was set beforehand, as do its trends. It had no case like this one, so this counts as unchecked."], "vertical_ionisation_energy_eV": {"ωB97M-V": 9.35, "PBE0-D3(BJ)": 9.15, "r²SCAN-D4": 9.0, "B2GP-PLYP-D3(BJ)": 9.28, "CCSD(T)": 9.19}, "Hartree–Fock_orbitals_[binding_eV,kinetic_eV,electrons]": [[10.6, 43.5, 2, "moved to the ionisation energy"], [12.8, 42.1, 2], [13.4, 62.8, 2], [14.1, 54.6, 2], [15.2, 49.0, 4], [16.1, 50.2, 2], [17.0, 46.3, 2], [17.5, 41.1, 4], [26.9, 34.4, 2], [34.1, 83.3, 2], [35.0, 79.9, 2], [61.2, 53.6, 4], [62.1, 52.5, 2], [104.2, 39.8, 2], [306.6, 435.9, 2], [560.6, 794.7, 4]], "BEB_cross_section_Å²": {"10 eV": 0.0817, "12 eV": 0.345, "15 eV": 0.944, "20 eV": 2.82, "30 eV": 5.87, "50 eV": 8.65, "70 eV": 9.48, "100 eV": 9.57, "200 eV": 8.04, "500 eV": 4.94, "1000 eV": 3.05}, "its_peak": {"eV": 87, "Å²": 9.63}, "BEB_rate_coefficient_for_Maxwellian_electrons_m³_per_s": {"kT = 2 eV": {"value": 1.9e-16, "with_the_methods'_highest_and_lowest_ionisation_energies": [1.9e-16, 2.3e-16]}, "kT = 3 eV": {"value": 1.5e-15, "with_the_methods'_highest_and_lowest_ionisation_energies": [1.5e-15, 1.7e-15]}, "kT = 5 eV": {"value": 1e-14, "with_the_methods'_highest_and_lowest_ionisation_energies": [1e-14, 1.1e-14]}, "kT = 10 eV": {"value": 5.8e-14, "with_the_methods'_highest_and_lowest_ionisation_energies": [5.8e-14, 6e-14]}}, "on_G₀W₀'s_levels": {"G₀W₀_levels_[binding_eV,kinetic_eV,electrons,make-up]": [[9.0, 41.4, 2, "60% Re 5d, 23% Re 6s"], [11.7, 44.6, 2, "45% C 2p, 41% O 2p"], [11.9, 65.8, 2, "98% O 2p"], [13.0, 58.7, 2, "75% O 2p"], [13.7, 49.1, 2, "43% O 2p, 29% Re 5d"], [14.0, 51.7, 2, "56% O 2p, 28% Re 5d"], [14.5, 54.9, 2, "50% O 2p, 22% Re 5d"], [15.1, 49.9, 2, "46% O 2p"], [15.9, 36.7, 4, "37% C 2p, 20% H 1s"], [23.5, 35.2, 2, "52% C 2s, 39% H 1s"], [28.5, 84.9, 2, "84% O 2s"], [29.3, 81.2, 2, "79% O 2s"], [54.7, 53.7, 4, "98% Re 5p", "DFT's"], [55.7, 52.7, 2, "94% Re 5p", "DFT's"], [93.1, 40.4, 2, "96% Re 5s", "DFT's"], [280.6, 435.5, 2, "99% C 1s", "DFT's"], [524.1, 793.9, 4, "100% O 1s", "DFT's"]], "BEB_cross_section_Å²": {"10 eV": 0.149, "12 eV": 0.471, "15 eV": 1.48, "20 eV": 3.91, "30 eV": 7.34, "50 eV": 10.3, "70 eV": 11.1, "100 eV": 11.1, "200 eV": 9.18, "500 eV": 5.59, "1000 eV": 3.44}, "its_peak": {"eV": 82, "Å²": 11.2}, "BEB_rate_coefficient_for_Maxwellian_electrons_m³_per_s": {"kT = 2 eV": 2.9e-16, "kT = 3 eV": 2.2e-15, "kT = 5 eV": 1.4e-14, "kT = 10 eV": 7.4e-14}, "agreement": "Its first level, at 8.97 eV, is 3% below ωB97M-V's vertical ionisation energy without its spin–orbit shift. Its peak is 17% above that on Hartree–Fock's levels, and its rate at kT = 3 eV is 46% above theirs."}, "in_ωB97M-V": {"dipole_moment_D": 3.92, "mean_polarisability_Å³": 8.66}, "atoms_in_ωB97X-D3(BJ)_Å": "Re 0.000 0.000 0.000; O -0.514 1.433 -0.713; O 1.643 -0.350 -0.071; C -1.046 -0.699 1.579; H -1.863 -0.093 1.966; H -0.503 -1.214 2.369; H -1.495 -1.487 0.898", "run_times": ["ωB97X-D3(BJ) relaxations of a neutral species, with its vibrations, and its single points in four functionals and with spin–orbit coupling, and its ions at that structure, its Hartree–Fock orbitals and its dipole in small fields, in PySCF (7 atoms): 765 s on 4 vCPUs (Intel Xeon).", "ωB97X-D3(BJ) single points of a neutral and its cation, with the neutral's Hartree–Fock orbitals and G0W0 levels, in PySCF (7 atoms): 26 s on 4 vCPUs (AMD EPYC)."]}